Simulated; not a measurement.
{"formula": "Ag2Au2Ge", "space_group": "C2/m", "property": "orbital make-up of the electronic states", "method": {"name": "r²SCAN, with Löwdin's projections of the states", "program": "our DFT code", "known_error": "In our tests on 61 crystals, our DFT code and VASP agreed within 0.05 eV on a centre and 1 point on a share nine times in ten, but another choice of orbitals often changes a share by 10 to 60% of itself, and typically moves a centre by 0.1 eV, or by 0.3 for an early metal's d and 0.7 for a metal's p."}, "notes": ["Our DFT code projects the states on free atoms' orbitals, made orthogonal by Löwdin's method, and our own script averages over energy, so counts and shares are approximate.", "A shell's centre is the mean energy of the middle 80% of its filled states, over all its element's atoms, and its marks are the means around their 10% and 90% points. Its count includes its share of the bonds, so a formally empty shell has one too.", "Energies are from the Fermi level, and states are counted down to −12 eV, or −17 for Ge 4s and Ge 4p. A shell may have gaps between its marks, so its centre is a mean and needn't be a level. Weight in a distant band can pull a mark far out, and the centre too.", "Densities of states are of both spins, and are converged to about 5%, except beside narrow peaks and in dips. Those at the Fermi level are averaged over about 0.1 eV, so beside a steep edge they take in its tail.", "These states are calculated without spin–orbit coupling, which would split Au 5d."], "caution": "Some of these results are doubtful; see the notes after them.", "values": {"filled_shells": {"Ag 4d": {"electrons_per_atom": 9.8, "centre_eV": -4.82, "lower_mark_eV": -6.3, "upper_mark_eV": -3.4}, "Au 5d": {"electrons_per_atom": 9.7, "centre_eV": -4.76, "lower_mark_eV": -6.4, "upper_mark_eV": -3.0}, "Ge 4s": {"electrons_per_atom": 1.8, "centre_eV": -8.3, "lower_mark_eV": -10.6, "upper_mark_eV": -1.7}, "Ge 4p": {"electrons_per_atom": 3.0, "centre_eV": -3.9, "lower_mark_eV": -7.0, "upper_mark_eV": -0.7}}, "states_at_the_fermi_level_per_eV_per_atom": 0.26, "mean_states_per_eV_per_atom_in_ranges_from_the_fermi_level": {"−1.5 to 0 eV": 0.29, "−0.3 to 0 eV": 0.26, "0 to 0.3 eV": 0.27, "0 to 1.5 eV": 0.29}, "shares_at_the_fermi_level_percent": {"Ge 4p": 34, "Au 5d": 14, "Ag 4d": 6, "Ge 4s": 5, "the rest": 42}, "states_at_the_fermi_level_per_eV_per_atom_of_its_element": {"Ag 4d": 0.04, "Au 5d": 0.089, "Ge 4s": 0.065, "Ge 4p": 0.44}}, "structure": {"cell": {"a": 9.317, "b": 4.461, "c": 8.597, "beta": 97.25}, "sites": [["Ag", "4i", 0.044, 0, 0.3465], ["Ag", "4i", 0.1584, 0, 0.0341], ["Au", "4i", 0.3493, 0, 0.4352], ["Au", "4i", 0.4691, 0, 0.1496], ["Ge", "4i", 0.256, 0, 0.7259]], "relaxed_in": "r²SCAN", "starting_structure": "a calculated one from the Alexandria database"}, "ground_state": {"method": "r²SCAN", "program": "our DFT code", "energy_above_hull_meV_per_atom": 128, "magnetic_order": "none"}, "notes_on_the_results": {"notes": ["Within 1.5 eV of the Fermi level the density of states, per eV and atom and averaged over about 0.1 eV, is highest (0.34) at −1.30 eV. Within 1.5 eV of the Fermi level it is lowest (0.25) at −0.75 eV.", "The rest of the states lies in shells that aren't named, such as most elements' outer s, or in no orbital, as between the atoms. At the Fermi level it is so large that the named shells are a poor description. Most metals' empty p shells aren't projected on, so their neighbours' counts and shares take in part of that weight."]}, "run_times": {"this_property": ["Our DFT code, r²SCAN single point with density of states (10 atoms, 324 k-points, 2,048-point k-mesh for the density of states): 93 s on 16 vCPUs (Intel Xeon)."]}}